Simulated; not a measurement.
{"film": "amorphous In–Ga oxide (In:Ga = 3:1)", "defect": "two H in an oxygen vacancy", "method": "Plane-wave PAW DFT in VASP 6.6.1, with the potentials In_d, Ga_d_GW, Zn, O and H, at 450 eV, in a periodic amorphous cell of about 72 metal atoms, made self-consistent at the one k-point (¼, ¼, ¼). Each run begins with a rough one in PBEsol, which in a charged cell gives a BRMIX warning, as it starts from neutral atoms. Every run is a single point at a structure that r²SCAN relaxed in our DFT code, in a cell that a learned potential had quenched. A defect's structure is a minimum from a search about one site. It needn't be the lowest there, nor its charge the stable one. The cell has one defect for about 100 O, and a uniform background cancels any charge. Its O are matched to the perfect film's by the least movement, which also names any vacant site, and a distance from the defect is from the nearest of that site and its H. r²SCAN and LAK are meta-GGAs, and HSE06 is a screened hybrid. A shift is a core electron's binding energy, as XPS sees it, less its element's mean in the perfect cell. An initial-state shift has no hole, and is that of the depth of r²SCAN's 1s level, for the metals too. A shift with the hole comes from the cost in total energy of taking an electron from one atom's O 1s, In 3d, Ga 2p or Zn 2p shell and out of the cell, while the valence electrons relax, without spin, and the atoms and the other core electrons are held. That cost less the 1s level's depth is set against its mean over eight O, or two atoms of that metal, drawn at random from the perfect cell, and the difference is added to the initial-state shift. A defect's cell is aligned with the perfect one on the levels of the half of the atoms that lie furthest from the defect. The atoms described are any hydroxyl's O, the nearest metal to any H on metal and, where electrons are trapped, the nearby metal or pair of metals whose spheres gain most s electrons in r²SCAN. Beside an H, those must also match the metals that hold the electrons in our DFT code. If that leaves no O or no metal, the most changed one is added, which is that within 4 Å whose 1s level the defect moves most, up or down. In, Ga and Zn count as bonded to O within 2.65, 2.35 and 2.5 Å, and to H within 2.45, 2.2 and 2.25, and H to O within 1.3.", "film's_making": "The film is modelled by 8 cubic, periodic and stoichiometric cells of 180 atoms, with no surface and no hydrogen of their own. A learned potential cooled each from a melt, at 10 K/ps from 1,900 to 700 K, at no pressure. r²SCAN relaxed the cells to zero pressure, though a cube keeps a shear stress of about 1 GPa, and aged them: it put a vacancy (neutral, and +2) or a proton at each O, or a hydride beside each metal atom, relaxed, undid that and relaxed again, and kept any form that was over 0.04 eV lower with no O–O or metal–metal bond. A wider search can still find lower ones. A sputtered or ALD film isn't made so, and its structure may differ.", "known_errors": "An initial-state shift can have the wrong sign beside a defect: in our first 450 or so defects, r²SCAN's hole added 0.4 to 1.0 eV at a hydroxyl, and took 0.3 to 1.0 eV from a metal with trapped electrons, 0.2 ± 0.1 from a hydride's metal and 0.1 ± 0.2 from an O beside a vacancy. Beside a charged defect that was alone, with no free carriers, the shifts would be roughly 0.2 eV higher for each positive charge and lower for each negative one, which can be 100% of them, and that isn't added. The few drawn atoms leave the zero of the shifts with a hole unsure by about 0.04 eV, or 8% of a shift of 0.5 eV. In five defects' cells, a cutoff of 600 eV or four k-points moved r²SCAN's shifts by at most 0.01 eV, or 2% of their mean size. Between gases, such shifts were within about 5% of those of PySCF with all electrons, though each metal had only two or three gases. No larger cell was tried, and no second code has repeated a film.", "lab_check": "Against hydroxyls' measured O 1s shifts in eight crystalline hydroxides and oxyhydroxides, r²SCAN's were 14% (0.16 eV) off on average, mostly too small, which passes our bar of 25%. LAK's and HSE06's were 12% off. In amorphous InGaZnO₄, ZnGa₂O₄ and ZnAl₂O₄, seven separations of O 1s from a metal's line, less the same in that metal's own oxide, were 92% (0.23 eV) off in r²SCAN, which misses that bar, though the sources themselves scatter by 0.1 to 0.3 eV. The shifts of metal–metal bonds in GaSe and InSe had the right sign and were 33% too small, but are too few for a test. No shift at a vacancy or a hydride was checked.", "series": "XPS shifts: pairs of H in oxygen vacancies in amorphous In–Ga oxide (In:Ga = 3:1)", "cell": {"name": "cell 3, site 142", "atoms_with_no_defect": "In54 Ga18 O108", "side_Å": 13.35, "film's_density_g/cm³": 6.51}, "charge": "+2", "hydrogen_is": "one H on metal and a hydroxyl", "metals_about_the_vacant_site_in_the_perfect_film": "InGa2", "atoms_within_4_Å_of_the_defect_or_described_below,_by_their_numbers_in_this_cell,_xyz_in_Å": "the vacant site: 0.32 0.00 -0.12; H 179: 0.00 0.00 0.00; H 180: 2.62 0.29 0.81; O 139: 2.90 0.06 -0.12; Ga 70: -0.02 0.90 1.30; O 168: 1.67 1.19 1.89; Ga 56: 1.85 1.01 -1.33; In 19: -1.57 0.16 -1.54; O 80: 0.24 1.03 -2.26; O 150: -1.03 -0.07 2.50; O 142: 4.39 0.63 2.90; O 110: -2.60 -1.13 -0.29; In 49: -1.77 -1.91 1.40; In 46: 2.48 0.59 3.75; O 169: 1.92 2.73 -0.86; In 13: 3.59 -1.60 -1.38; O 92: -0.56 2.65 1.40; O 98: -0.64 -1.59 -2.54; O 137: -2.53 1.77 -0.56; O 133: 5.64 -0.87 0.54; Ga 68: 5.35 -0.79 2.35; Ga 63: 0.15 -3.04 -1.58; O 104: 1.90 -2.80 -1.28; O 148: -0.90 -3.30 -0.14; O 178: 2.68 -0.01 -2.68; In 48: 4.44 2.75 2.49; In 2: 5.75 0.91 -0.63; O 167: 1.95 -1.75 3.68; In 52: 0.89 -0.66 -3.61; O 126: 5.45 2.57 0.69; In 43: 1.25 3.50 2.14; O 113: 2.73 2.72 3.75; In 18: 3.84 3.75 -0.54; O 173: 4.67 2.28 -1.96; O 157: 3.09 4.19 1.40", "about_this_form": ["The film doesn't go back once this defect is undone, so its changes include a lasting rearrangement."], "atoms": [{"line": "O 1s of atom 139", "is": "a hydroxyl's O", "neighbours_(and_how_many_O_each_metal_has)": "Ga at 1.86 Å (4 O), In at 2.19 Å (6 O); H at 0.992 Å", "from_the_defect_Å": 0.99, "in_the_perfect_film": "Ga at 1.87 Å (4 O), Ga at 1.89 Å (4 O), In at 2.19 Å (6 O)", "moved_from_there_Å": 0.78, "initial-state_shift_in_r²SCAN_eV": 0.93, "of_which_the_change_from_the_perfect_film_eV": 0.52, "shift_with_the_hole_eV": {"r²SCAN": 1.7, "LAK": 1.85, "HSE06": 1.71}}, {"line": "Ga 2p of atom 70", "is": "the nearest metal to an H on metal", "neighbours": "O at 1.81, 1.84 and 1.85 Å; H at 1.58 Å; nearest metal In at 3.01 Å", "from_the_defect_Å": 1.58, "in_the_perfect_film": "O at 1.82, 1.82, 1.83 and 1.84 Å; nearest metal Ga at 2.80 Å", "moved_from_there_Å": 0.13, "initial-state_shift_in_r²SCAN_eV": 0.37, "of_which_the_change_from_the_perfect_film_eV": 0.36, "shift_with_the_hole_eV": {"r²SCAN": 0.24, "LAK": 0.22, "HSE06": 0.21}}], "other_atoms_within_4_Å": {"columns": "the atom (and its neighbours), its distance from the defect in Å, its initial-state shift in r²SCAN, and the change in that from the perfect film, in eV", "rows": ["O 168 (In2Ga) 1.70 -0.06 0.04", "Ga 56 (4 O) 2.20 0.54 0.22", "In 19 (5 O and 1 H, was 6 O) 2.20 -0.15 0.38", "O 80 (In3Ga) 2.38 0.20 0.46", "O 150 (In3Ga) 2.71 0.77 0.04", "O 142 (In2Ga) 2.76 0.15 0.08", "O 110 (In3) 2.85 -0.35 0.34", "In 49 (6 O) 2.95 0.32 0.06", "In 46 (6 O) 2.96 -0.07 -0.06", "O 169 (InGa2) 3.04 0.33 0.46", "In 13 (6 O) 3.04 0.31 0.33", "O 92 (In2Ga) 3.05 0.27 0.17", "O 98 (In3Ga) 3.06 0.61 0.20", "O 137 (In3) 3.14 -0.33 0.16", "O 133 (In2Ga, was In2Ga2) 3.25 0.30 -0.10", "Ga 68 (4 O) 3.32 0.15 0.01", "Ga 63 (4 O) 3.38 -0.11 0.10", "O 104 (In2Ga) 3.42 -0.05 0.04", "O 148 (InGa2) 3.42 -0.10 0.19", "O 178 (In3Ga) 3.48 0.57 0.12", "In 48 (6 O) 3.50 0.06 0.00", "In 2 (6 O) 3.50 0.35 -0.02", "O 167 (In3Ga) 3.58 0.41 0.01", "In 52 (5 O) 3.60 -0.13 0.22", "O 126 (In4) 3.64 0.43 0.10", "In 43 (6 O) 3.74 0.22 0.11", "O 113 (In4) 3.82 -0.22 0.01", "In 18 (6 O) 3.91 -0.47 0.18", "O 173 (In4) 3.98 0.18 0.06", "O 157 (In4) 3.98 0.01 0.12"]}, "initial-state_shifts_in_r²SCAN_of_the_cell's_106_O_other_than_a_hydroxyl's": {"mean_change_from_the_perfect_film_of_the_18_within_4_Å_eV": 0.14, "greatest_eV": {"here": 0.94, "at_the_same_sites_in_the_perfect_film": 0.73}, "number_over_+0.8_eV": {"here": 2, "at_the_same_sites_in_the_perfect_film": 0}}, "rough_addition_to_the_shifts_beside_the_defect_if_it_were_alone,_with_no_background_or_free_carriers,_as_a_point_charge_in_the_film's_calculated_static_permittivity_eV": 0.34, "mean_seconds_for_one_hole_on_16_vCPUs,_with_the_last_two_starting_from_r²SCAN's_orbitals": {"the start in PBEsol": 476, "r²SCAN": 606, "LAK": 914, "HSE06": 3192}, "run_times": ["r²SCAN ground state, with core levels and field gradients, in VASP, 2 runs (180 to 181 atoms): 660 to 699 s each on 16 vCPUs (AMD EPYC, Intel Xeon).", "single points with a core hole in r²SCAN, then LAK, then HSE06, in VASP, 2 runs (181 atoms): 4,382 to 5,998 s each on 16 vCPUs (AMD EPYC).", "LAK ground state, with core levels and field gradients, in VASP (181 atoms): 1,015 s on 16 vCPUs (AMD EPYC).", "HSE06 ground state, with core levels and field gradients, in VASP (181 atoms): 3,773 s on 16 vCPUs (AMD EPYC)."]}